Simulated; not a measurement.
{"formula": "RbYF4", "space_group": "Cmcm", "property": "orbital make-up of the electronic states", "method": {"name": "r²SCAN, with Löwdin's projections of the states", "program": "our DFT code", "known_error": "In our tests on 61 crystals, our DFT code and VASP agreed within 0.05 eV on a centre and 1 point on a share nine times in ten, but another choice of orbitals often changes a share by 10 to 60% of itself, and typically moves a centre by 0.1 eV, or by 0.3 for an early metal's d and 0.7 for a metal's p."}, "notes": ["Our DFT code projects the states on free atoms' orbitals, made orthogonal by Löwdin's method, and our own script averages over energy, so counts and shares are approximate.", "A shell's centre is the mean energy of the middle 80% of its filled states, over all its element's atoms, and its marks are the means around their 10% and 90% points. Its count includes its share of the bonds, so a formally empty shell has one too.", "What a shell has below the lowest energy that is counted, as in the 2s bands of N, O and F, is left out, so its count can be short.", "Energies are from the valence-band top, and states are counted down to −12 eV, or −17 for Rb 4p. A shell may have gaps between its marks, so its centre is a mean and needn't be a level. Weight in a distant band can pull a mark far out, and the centre too.", "The shares of the highest filled and the lowest empty state are means over any states that are degenerate with them. Those within 0.3 eV can differ, since a flatter band nearby can outweigh that state.", "The d shell of Y is wide enough to take in part of the neighbours' states, so its weight in the filled states can be too high.", "These states are calculated without spin–orbit coupling, which would split Rb 4p.", "The remaining notes are on the crystal's structure and ground state.", "The gap of a halide in r²SCAN is typically 25 to 35% too narrow, by our tests."], "caution": "Some of these results are doubtful; see the notes after them.", "values": {"filled_shells": {"Rb 4p": {"electrons_per_atom": 6.0, "centre_eV": -6.55, "lower_mark_eV": -6.7, "upper_mark_eV": -6.5}, "Y 4d": {"electrons_per_atom": 1.0, "centre_eV": -1.92, "lower_mark_eV": -3.1, "upper_mark_eV": -0.5}, "F 2p": {"electrons_per_atom": 5.6, "centre_eV": -1.12, "lower_mark_eV": -2.4, "upper_mark_eV": -0.1}}, "shares_within_0.3_eV_of_the_valence_band_top_percent": {"F 2p": 97, "Y 4d": 1, "the rest": 2}, "shares_within_0.3_eV_of_the_conduction_band_bottom_percent": {"Y 4d": 2, "F 2p": 1, "the rest": 97}, "shares_of_the_highest_filled_state_percent": {"F 2p": 98, "the rest": 2}, "shares_of_the_lowest_empty_state_percent": {"Y 4d": 2, "the rest": 98}}, "structure": {"cell": {"a": 4.382, "b": 13.219, "c": 8.424}, "sites": [["Rb", "4c", 0, 0.2694, 0.25], ["Y", "4a", 0, 0, 0], ["F", "4b", 0, 0.5, 0], ["F", "4c", 0, 0.0468, 0.25], ["F", "8f", 0, 0.1563, 0.5615]], "relaxed_in": "r²SCAN", "starting_structure": "a calculated one, made by putting other elements into a structure from the Materials Project or the Crystallography Open Database and relaxing it with the learned potential PET-OMat"}, "ground_state": {"method": "r²SCAN", "program": "our DFT code", "energy_above_hull_meV_per_atom": 71, "magnetic_order": "none"}, "notes_on_the_results": {"notes": ["The highest energy at which Rb 4p holds most of the states is −6.41 eV, and the next band begins 3.15 eV above that.", "The rest of the states lies in shells that aren't named, such as most elements' outer s, or in no orbital, as between the atoms. At the conduction-band bottom it is so large that the named shells are a poor description. Most metals' empty p shells aren't projected on, so their neighbours' counts and shares take in part of that weight.", "The remaining notes are on the crystal's structure and ground state.", "Another structure of this formula, one built by analogy with a form of RbNdF₄, in space group Pnma, lies 56 meV per atom below the crystal."]}, "run_times": {"this_property": ["Our DFT code, r²SCAN single point with density of states (12 atoms, 108 k-points, 1,183-point k-mesh for the density of states): 27 s on 16 vCPUs (Intel Xeon)."]}}